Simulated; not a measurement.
{"formula": "PdInTiTe3", "space_group": "P2_1/m", "property": "electric field gradients and quadrupole couplings", "method": {"name": "r²SCAN+rVV10", "program": "our DFT code", "known_error": "In our tests on 74 crystals, 83 quadrupole couplings of various elements lay typically 10% from the measured ones, and within 25% four times in five, though small ones can be far off."}, "notes": ["The gradients are for atoms at rest. Vzz is the tensor's principal value of largest size. A coupling is the size of eQVzz/h, for the isotope's tabulated quadrupole moment Q (Stone, IAEA, INDC(NDS)-0833, 2021). A site's number counts its element's sites in the structure's order.", "Spin–orbit coupling is left out, which can move the gradients at and beside In and Te. In our tests it moved some heavy elements' by next to nothing, and Bi's in Bi₂Se₃ by over half.", "The gradient at Pd is what is left of large parts that cancel. In our repeats of gradients over 0.3 × 10²¹ V/m² that passed our other checks, our DFT code's and VASP's sizes differed by over a quarter at 3 of 36 sites of Pd and 12 of 55 of Pt."], "caution": "Some of these results are doubtful; see the notes after them.", "values": {"sites": {"Pd": {"Vzz_1e21_V_per_m2": -4.25, "asymmetry": 0.28, "isotope": "105Pd", "quadrupole_coupling_size_MHz": 67.9, "highest_NQR_line_MHz": 20.1}, "In": {"Vzz_1e21_V_per_m2": 3.52, "asymmetry": 0.1, "Vzz_axis": "at 81° to its shortest bond (to Te)", "isotope": "115In", "quadrupole_coupling_size_MHz": 65.7, "highest_NQR_line_MHz": 10.9}, "Ti": {"Vzz_1e21_V_per_m2": -2.0, "asymmetry": 0.25, "isotope": "49Ti", "quadrupole_coupling_size_MHz": 11.9, "highest_NQR_line_MHz": 2.54}, "Te1": {"Vzz_1e21_V_per_m2": 10.1, "asymmetry": 0.07}, "Te2": {"Vzz_1e21_V_per_m2": 10.1, "asymmetry": 0.96}, "Te3": {"Vzz_1e21_V_per_m2": 19.5, "asymmetry": 0.6}}}, "structure": {"cell": {"a": 8.334, "b": 3.861, "c": 10.237, "beta": 110.92}, "sites": [["Pd", "2e", 0.0846, 0.25, 0.1082], ["In", "2e", 0.2791, 0.25, 0.7866], ["Ti", "2e", 0.7169, 0.25, 0.679], ["Te", "2e", 0.0683, 0.25, 0.3606], ["Te", "2e", 0.5533, 0.25, 0.3795], ["Te", "2e", 0.7313, 0.25, 0.9502]], "relaxed_in": "r²SCAN+rVV10", "starting_structure": "a calculated one from the Alexandria database"}, "ground_state": {"method": "r²SCAN+rVV10", "program": "our DFT code", "energy_above_hull_meV_per_atom": 104, "magnetic_order": "none"}, "notes_on_the_results": {"notes": ["By Löwdin's projections, In's p orbital along the axis of Vzz holds 0.41 electrons, and the two across it 0.45 each on average. These counts move charge from anions to cations, so they compare only between sites with like neighbours, and to about 0.03 electron. In our tests an imbalance of under 0.2 electron followed the gradient poorly.", "At Pd, Ti, Te1, Te2 and Te3, a coarser mesh of k-points may change the gradient by up to a quarter, or by 0.04 × 10²¹ V/m² where it is small.", "Where the asymmetry is near 1, Vzz's sign and axis say little."]}, "run_times": {"this_property": ["Our DFT code, r²SCAN+rVV10 single point with electric field gradients, 2 runs (12 atoms): 20 s (320 k-points) and 28 s (600 k-points) on 16 vCPUs (AMD EPYC).", "Our DFT code, r²SCAN+rVV10 single point (12 atoms, 320 k-points): 25 s on 16 vCPUs (AMD EPYC).", "Together these used 19 vCPU-minutes."]}}